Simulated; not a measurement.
{"material": "amorphous Sm₀.₉Sc₀.₁O₁.₅ on 4H-SiC", "family": "amorphous insulators on GaN and silicon carbide", "design": {"channel": "4H-SiC", "host": "Sm", "guest": "Sc", "share": 0.1, "nitrogen": 0}, "what": "one periodic stack of amorphous Sm₀.₉Sc₀.₁O₁.₅ and 4H-SiC(0001), with two interfaces", "formula": "Sc4Sm32C120H24O66Si120", "method": "Quenched from the melt with the learned potential PET-MAD, and partly relaxed in r²SCAN (our DFT code) with the channel's inner planes held. The barriers use this stack's line-up, HSE06 edges for the channel, and dielectric-dependent PBE0 edges for the vibrating glass. The channel is two mirrored halves, whose backs are capped with hydrogen and face each other across a gap.", "check_against_measurements": {"summary": "Barriers for holes were compared with 18 photoemission values from three groups, mostly of simple oxides on GaN. A change of insulator within one group's values was 0.63 eV off, against 1.03 eV for predicting no change, but among the metal oxides alone it was hardly better than predicting no change. Barriers for electrons failed the same check (1.6 eV off, no better than no change), and oxynitrides, the interface's own dipole and the other properties are unchecked.", "properties": {"barrier for holes": {"bar": "missed, with an error in a change of 0.63 eV, where 0.5 was allowed and predicting no change gives 1.03", "least_change_taken_as_resolved": "0.65 eV"}}, "failed": {"barrier for electrons": "an error in a change of 1.63 eV, against a bar of 0.50 and 1.60 for predicting no change"}}, "known_limit": "Against 12 measured cases on GaN and SiC, ten of this method's conduction edges were within about 0.8 eV, as often high as low. MgO's was about 3 eV too low, and that of an oxide of Al and Ti 1.5 eV too high. So a change in the barrier for electrons between insulators was no better than predicting none. Where our DFT code holds a lanthanide's 4f shell in the core, it uses pslibrary's PAW files with an added f projector. That projector was set by agreement with VASP, so a repeat in VASP isn't wholly independent.", "caveats": ["The learned potential treated Sm as Y. DFT has Sm with its 4f shell in the core, so the edges leave out any 4f levels.", "By our own rule, a cell is partly crystallised if its cations' strongest Bragg peak is over half a perfect crystal's. Glassy ones have 0.15 to 0.4 of it, and some lie between.", "The hybrid's gaps of these glasses can miss those of real films by about 2 eV either way. Silica's is 9.9 eV against a measured 8.9 (Afanas'ev and Stesmans, 2000), and MgO's barriers on GaN are 2.3 eV for holes and 0.1 for electrons, against a measured 1.2 and 2.8 (Supardan and colleagues, 2019)."], "caution": "Some of these results are doubtful; see the notes after them.", "quench_ps": 13.8, "partly_crystallised": false, "strongest_bragg_peak_of_the_cations": 0.303, "barriers_ev": {"electrons": -0.379, "holes": 2.367}, "r2scan_gap_at_one_k_point_ev": 2.289, "largest_force_left_ev_angstrom": 0.155, "structure_from_learned_potential": {"lattice_angstrom": [[9.228, 5.328, 0.0], [-9.228, 5.328, 0.0], [0.0, 0.0, 44.915]], "sites_fractional": [["Si", 0.0002, 0.5022, 0.6108], ["Si", 0.1762, 0.8381, 0.6108], ["Si", 0.0061, 0.0048, 0.6105], ["Si", 0.1661, 0.3357, 0.6096], ["Si", 0.339, 0.67, 0.6115], ["Si", 0.3389, 0.1676, 0.6085], ["Si", 0.5012, 0.4986, 0.6119], ["Si", 0.6735, 0.8353, 0.6115], ["Si", 0.5055, 0.0021, 0.6105], ["Si", 0.6664, 0.3357, 0.6102], ["Si", 0.843, 0.6736, 0.6096], ["Si", 0.8324, 0.1706, 0.6105], ["C", 0.1705, 0.6679, 0.5972], ["C", 0.3393, 0.0015, 0.5956], ["C", 0.1705, 0.1704, 0.5962], ["C", 0.3362, 0.5021, 0.5972], ["C", 0.5056, 0.8347, 0.5971], ["C", 0.502, 0.3366, 0.5956], ["C", 0.6695, 0.6669, 0.5975], ["C", 0.8371, 0.0033, 0.5972], ["C", 0.6676, 0.1694, 0.5959], ["C", 0.8355, 0.5028, 0.5964], ["C", 0.0084, 0.8395, 0.5961], ["C", 0.0003, 0.3358, 0.5962], ["Si", 0.1673, 0.6668, 0.5546], ["Si", 0.3343, 0.9999, 0.5539], ["Si", 0.1669, 0.1671, 0.554], ["Si", 0.334, 0.5005, 0.5545], ["Si", 0.501, 0.8334, 0.5546], ["Si", 0.5005, 0.3343, 0.5539], ["Si", 0.6667, 0.6664, 0.5547], ["Si", 0.8336, 0.0003, 0.5546], ["Si", 0.6665, 0.167, 0.5541], ["Si", 0.8336, 0.5004, 0.5543], ["Si", 0.0016, 0.8346, 0.5542], ["Si", 0.9998, 0.3338, 0.5542], ["C", 0.1667, 0.5, 0.5402], ["C", 0.3333, 0.8333, 0.5402], ["C", 0.1667, 1.0, 0.5402], ["C", 0.3333, 0.3333, 0.5402], ["C", 0.5, 0.6667, 0.5402], ["C", 0.5, 0.1667, 0.5402], ["C", 0.6667, 0.5, 0.5402], ["C", 0.8333, 0.8333, 0.5402], ["C", 0.6667, 1.0, 0.5402], ["C", 0.8333, 0.3333, 0.5402], ["C", 0.0, 0.6667, 0.5402], ["C", 0.0, 0.1667, 0.5402], ["Si", 0.1667, 0.5, 0.498], ["Si", 0.3333, 0.8333, 0.498], ["Si", 0.1667, 1.0, 0.498], ["Si", 0.3333, 0.3333, 0.498], ["Si", 0.5, 0.6667, 0.498], ["Si", 0.5, 0.1667, 0.498], ["Si", 0.6667, 0.5, 0.498], ["Si", 0.8333, 0.8333, 0.498], ["Si", 0.6667, 1.0, 0.498], ["Si", 0.8333, 0.3333, 0.498], ["Si", 0.0, 0.6667, 0.498], ["Si", 0.0, 0.1667, 0.498], ["C", 0.1667, 0.6667, 0.484], ["C", 0.3333, 0.0, 0.484], ["C", 0.1667, 0.1667, 0.484], ["C", 0.3333, 0.5, 0.484], ["C", 0.5, 0.8333, 0.484], ["C", 0.5, 0.3333, 0.484], ["C", 0.6667, 0.6667, 0.484], ["C", 0.8333, 0.0, 0.484], ["C", 0.6667, 0.1667, 0.484], ["C", 0.8333, 0.5, 0.484], ["C", 0.0, 0.8333, 0.484], ["C", 0.0, 0.3333, 0.484], ["Si", 0.1667, 0.6667, 0.442], ["Si", 0.3333, 0.0, 0.442], ["Si", 0.1667, 0.1667, 0.442], ["Si", 0.3333, 0.5, 0.442], ["Si", 0.5, 0.8333, 0.442], ["Si", 0.5, 0.3333, 0.442], ["Si", 0.6667, 0.6667, 0.442], ["Si", 0.8333, 0.0, 0.442], ["Si", 0.6667, 0.1667, 0.442], ["Si", 0.8333, 0.5, 0.442], ["Si", 0.0, 0.8333, 0.442], ["Si", 0.0, 0.3333, 0.442], ["C", 1.0, 0.5, 0.4281], ["C", 0.1667, 0.8333, 0.4281], ["C", 0.0, 0.0, 0.4281], ["C", 0.1667, 0.3333, 0.4281], ["C", 0.3333, 0.6667, 0.4281], ["C", 0.3333, 0.1667, 0.4281], ["C", 0.5, 0.5, 0.4281], ["C", 0.6667, 0.8333, 0.4281], ["C", 0.5, 1.0, 0.4281], ["C", 0.6667, 0.3333, 0.4281], ["C", 0.8333, 0.6667, 0.4281], ["C", 0.8333, 0.1667, 0.4281], ["Si", 1.0, 0.5, 0.3859], ["Si", 0.1667, 0.8333, 0.3859], ["Si", 0.0, 0.0, 0.3859], ["Si", 0.1667, 0.3333, 0.3859], ["Si", 0.3333, 0.6667, 0.3859], ["Si", 0.3333, 0.1667, 0.3859], ["Si", 0.5, 0.5, 0.3859], ["Si", 0.6667, 0.8333, 0.3859], ["Si", 0.5, 1.0, 0.3859], ["Si", 0.6667, 0.3333, 0.3859], ["Si", 0.8333, 0.6667, 0.3859], ["Si", 0.8333, 0.1667, 0.3859], ["C", 0.1667, 0.6667, 0.3719], ["C", 0.3333, 0.0, 0.3719], ["C", 0.1667, 0.1667, 0.3719], ["C", 0.3333, 0.5, 0.3719], ["C", 0.5, 0.8333, 0.3719], ["C", 0.5, 0.3333, 0.3719], ["C", 0.6667, 0.6667, 0.3719], ["C", 0.8333, 0.0, 0.3719], ["C", 0.6667, 0.1667, 0.3719], ["C", 0.8333, 0.5, 0.3719], ["C", 0.0, 0.8333, 0.3719], ["C", 0.0, 0.3333, 0.3719], ["H", 0.1667, 0.6667, 0.348], ["H", 0.3333, 0.0, 0.348], ["H", 0.1667, 0.1667, 0.348], ["H", 0.3333, 0.5, 0.348], ["H", 0.5, 0.8333, 0.348], ["H", 0.5, 0.3333, 0.348], ["H", 0.6667, 0.6667, 0.348], ["H", 0.8333, 0.0, 0.348], ["H", 0.6667, 0.1667, 0.348], ["H", 0.8333, 0.5, 0.348], ["H", 0.0, 0.8333, 0.348], ["H", 0.0, 0.3333, 0.348], ["Si", 0.9994, 0.5053, 0.9985], ["Si", 0.1689, 0.8388, 0.9998], ["Si", 0.0034, 0.0057, 0.9992], ["Si", 0.1681, 0.3413, 0.9991], ["Si", 0.3301, 0.6709, 0.9995], ["Si", 0.3332, 0.173, 0.9984], ["Si", 0.4948, 0.5027, 0.0005], ["Si", 0.6687, 0.8326, 0.9996], ["Si", 0.5034, 0.9977, 0.0015], ["Si", 0.664, 0.3316, 0.0009], ["Si", 0.8286, 0.664, 0.0015], ["Si", 0.8331, 0.1651, 0.9992], ["C", 0.1642, 0.6699, 0.0139], ["C", 0.3363, 0.0052, 0.0133], ["C", 0.1673, 0.1718, 0.0132], ["C", 0.3309, 0.5042, 0.0143], ["C", 0.5014, 0.8315, 0.0144], ["C", 0.4988, 0.3361, 0.0138], ["C", 0.6642, 0.6665, 0.0146], ["C", 0.8348, 0.0007, 0.0136], ["C", 0.6682, 0.1668, 0.0143], ["C", 0.832, 0.4991, 0.0142], ["C", 0.999, 0.8355, 0.0131], ["C", 0.9984, 0.3361, 0.0126], ["Si", 0.166, 0.667, 0.0558], ["Si", 0.3338, 0.0011, 0.0557], ["Si", 0.1669, 0.1677, 0.0556], ["Si", 0.3327, 0.5007, 0.056], ["Si", 0.5002, 0.8325, 0.0561], ["Si", 0.4994, 0.3336, 0.0559], ["Si", 0.6659, 0.6667, 0.0563], ["Si", 0.8337, 0.0002, 0.0558], ["Si", 0.6673, 0.1667, 0.0562], ["Si", 0.8334, 0.4997, 0.0562], ["Si", 1.0, 0.834, 0.0557], ["Si", 0.9997, 0.334, 0.0553], ["C", 0.1667, 0.5, 0.07], ["C", 0.3333, 0.8333, 0.07], ["C", 0.1667, 1.0, 0.07], ["C", 0.3333, 0.3333, 0.07], ["C", 0.5, 0.6667, 0.07], ["C", 0.5, 0.1667, 0.07], ["C", 0.6667, 0.5, 0.07], ["C", 0.8333, 0.8333, 0.07], ["C", 0.6667, 1.0, 0.07], ["C", 0.8333, 0.3333, 0.07], ["C", 0.0, 0.6667, 0.07], ["C", 0.0, 0.1667, 0.07], ["Si", 0.1667, 0.5, 0.1121], ["Si", 0.3333, 0.8333, 0.1121], ["Si", 0.1667, 1.0, 0.1121], ["Si", 0.3333, 0.3333, 0.1121], ["Si", 0.5, 0.6667, 0.1121], ["Si", 0.5, 0.1667, 0.1121], ["Si", 0.6667, 0.5, 0.1121], ["Si", 0.8333, 0.8333, 0.1121], ["Si", 0.6667, 1.0, 0.1121], ["Si", 0.8333, 0.3333, 0.1121], ["Si", 0.0, 0.6667, 0.1121], ["Si", 0.0, 0.1667, 0.1121], ["C", 0.1667, 0.6667, 0.1262], ["C", 0.3333, 0.0, 0.1262], ["C", 0.1667, 0.1667, 0.1262], ["C", 0.3333, 0.5, 0.1262], ["C", 0.5, 0.8333, 0.1262], ["C", 0.5, 0.3333, 0.1262], ["C", 0.6667, 0.6667, 0.1262], ["C", 0.8333, 0.0, 0.1262], ["C", 0.6667, 0.1667, 0.1262], ["C", 0.8333, 0.5, 0.1262], ["C", 0.0, 0.8333, 0.1262], ["C", 0.0, 0.3333, 0.1262], ["Si", 0.1667, 0.6667, 0.1682], ["Si", 0.3333, 0.0, 0.1682], ["Si", 0.1667, 0.1667, 0.1682], ["Si", 0.3333, 0.5, 0.1682], ["Si", 0.5, 0.8333, 0.1682], ["Si", 0.5, 0.3333, 0.1682], ["Si", 0.6667, 0.6667, 0.1682], ["Si", 0.8333, 0.0, 0.1682], ["Si", 0.6667, 0.1667, 0.1682], ["Si", 0.8333, 0.5, 0.1682], ["Si", 0.0, 0.8333, 0.1682], ["Si", 0.0, 0.3333, 0.1682], ["C", 1.0, 0.5, 0.1821], ["C", 0.1667, 0.8333, 0.1821], ["C", 0.0, 0.0, 0.1821], ["C", 0.1667, 0.3333, 0.1821], ["C", 0.3333, 0.6667, 0.1821], ["C", 0.3333, 0.1667, 0.1821], ["C", 0.5, 0.5, 0.1821], ["C", 0.6667, 0.8333, 0.1821], ["C", 0.5, 1.0, 0.1821], ["C", 0.6667, 0.3333, 0.1821], ["C", 0.8333, 0.6667, 0.1821], ["C", 0.8333, 0.1667, 0.1821], ["Si", 1.0, 0.5, 0.2242], ["Si", 0.1667, 0.8333, 0.2242], ["Si", 0.0, 0.0, 0.2242], ["Si", 0.1667, 0.3333, 0.2242], ["Si", 0.3333, 0.6667, 0.2242], ["Si", 0.3333, 0.1667, 0.2242], ["Si", 0.5, 0.5, 0.2242], ["Si", 0.6667, 0.8333, 0.2242], ["Si", 0.5, 1.0, 0.2242], ["Si", 0.6667, 0.3333, 0.2242], ["Si", 0.8333, 0.6667, 0.2242], ["Si", 0.8333, 0.1667, 0.2242], ["C", 0.1667, 0.6667, 0.2383], ["C", 0.3333, 0.0, 0.2383], ["C", 0.1667, 0.1667, 0.2383], ["C", 0.3333, 0.5, 0.2383], ["C", 0.5, 0.8333, 0.2383], ["C", 0.5, 0.3333, 0.2383], ["C", 0.6667, 0.6667, 0.2383], ["C", 0.8333, 0.0, 0.2383], ["C", 0.6667, 0.1667, 0.2383], ["C", 0.8333, 0.5, 0.2383], ["C", 0.0, 0.8333, 0.2383], ["C", 0.0, 0.3333, 0.2383], ["H", 0.1667, 0.6667, 0.2621], ["H", 0.3333, 0.0, 0.2621], ["H", 0.1667, 0.1667, 0.2621], ["H", 0.3333, 0.5, 0.2621], ["H", 0.5, 0.8333, 0.2621], ["H", 0.5, 0.3333, 0.2621], ["H", 0.6667, 0.6667, 0.2621], ["H", 0.8333, 0.0, 0.2621], ["H", 0.6667, 0.1667, 0.2621], ["H", 0.8333, 0.5, 0.2621], ["H", 0.0, 0.8333, 0.2621], ["H", 0.0, 0.3333, 0.2621], ["O", 0.5733, 0.9109, 0.7637], ["Sm", 0.6611, 0.1477, 0.7457], ["Sm", 0.829, 0.3229, 0.9338], ["O", 0.3983, 0.6256, 0.8547], ["Sm", 0.1642, 0.5189, 0.677], ["Sc", 0.8742, 0.5785, 0.8715], ["O", 0.6835, 0.8343, 0.9629], ["Sm", 0.7364, 0.865, 0.7401], ["O", 0.1785, 0.8533, 0.9634], ["O", 0.5995, 0.2322, 0.7081], ["O", 0.0966, 0.6675, 0.851], ["Sm", 0.2975, 0.2959, 0.6739], ["O", 0.9619, 0.275, 0.9044], ["O", 0.8064, 0.9456, 0.9051], ["O", 0.6607, 0.3264, 0.9644], ["O", 0.825, 0.1775, 0.6467], ["O", 0.1067, 0.5668, 0.7838], ["O", 0.1247, 0.8255, 0.7566], ["O", 0.8754, 0.8736, 0.7022], ["O", 0.6586, 0.3352, 0.6462], ["Sm", 0.9182, 0.6039, 0.7469], ["O", 0.4857, 0.5062, 0.9641], ["O", 0.6992, 0.647, 0.7578], ["Sm", 0.6435, 0.2086, 0.8685], ["O", 0.1269, 0.6, 0.7206], ["O", 0.16, 0.3371, 0.6468], ["O", 0.3453, 0.6714, 0.6485], ["Sm", 0.6442, 0.4899, 0.9363], ["O", 0.1956, 0.5996, 0.9041], ["Sc", 0.1232, 0.7021, 0.9311], ["O", 0.2728, 0.4199, 0.7091], ["O", 0.1749, 0.357, 0.9627], ["Sc", 0.57, 0.9807, 0.8061], ["O", 0.72, 0.6208, 0.8556], ["O", 0.8115, 0.6523, 0.9652], ["O", 0.8636, 0.6944, 0.6457], ["O", 0.8302, 0.5716, 0.7017], ["O", 0.7605, 0.8739, 0.8217], ["Sm", 0.651, 0.811, 0.8705], ["Sm", 0.3136, 0.7721, 0.7503], ["Sm", 0.0417, 0.8581, 0.6765], ["O", 0.2588, 0.8871, 0.9054], ["O", 0.3465, 0.1668, 0.6446], ["Sm", 0.3914, 0.0437, 0.9371], ["O", 0.9757, 0.3102, 0.6999], ["O", 0.8623, 0.3871, 0.8538], ["O", 0.0117, 0.0148, 0.962], ["O", 0.9446, 0.6934, 0.9101], ["O", 0.5147, 0.9869, 0.9654], ["O", 0.7275, 0.41, 0.9004], ["Sm", 0.6931, 0.646, 0.6774], ["O", 0.192, 0.8482, 0.647], ["O", 0.682, 0.833, 0.6486], ["Sm", 0.0917, 0.2082, 0.9285], ["O", 0.3316, 0.1791, 0.9618], ["Sm", 0.9072, 0.3965, 0.8056], ["Sm", 0.0908, 0.4069, 0.7427], ["O", 0.2604, 0.3622, 0.896], ["Sm", 0.394, 0.2197, 0.8046], ["Sm", 0.8996, 0.0897, 0.6802], ["O", 0.3918, 0.8971, 0.7093], ["Sm", 0.9501, 0.0851, 0.8077], ["Sm", 0.4198, 0.077, 0.6812], ["Sm", 0.0954, 0.424, 0.8715], ["Sm", 0.7059, 0.6499, 0.8072], ["O", 0.5255, 0.131, 0.7878], ["Sm", 0.1557, 0.0499, 0.7496], ["O", 0.3189, 0.6772, 0.9637], ["O", 0.3444, 0.8072, 0.8066], ["Sm", 0.4597, 0.4943, 0.7432], ["O", 0.4769, 0.2545, 0.8524], ["O", 0.5637, 0.974, 0.8526], ["O", 0.2143, 0.0764, 0.7002], ["O", 0.015, 0.0135, 0.6474], ["O", 0.5087, 0.9966, 0.6471], ["O", 0.093, 0.3453, 0.8228], ["O", 0.7104, 0.0169, 0.7088], ["Sm", 0.2963, 0.563, 0.8092], ["O", 0.8282, 0.1539, 0.9623], ["Sm", 0.874, 0.8317, 0.9345], ["Sm", 0.5233, 0.8417, 0.6797], ["O", 0.468, 0.4711, 0.8115], ["Sm", 0.1213, 0.7816, 0.8076], ["Sm", 0.4692, 0.4522, 0.865], ["Sm", 0.3334, 0.7957, 0.8717], ["O", 0.3351, 0.5745, 0.7618], ["O", 0.9935, 0.5142, 0.9616], ["O", 0.3421, 0.2644, 0.7592], ["O", 0.8847, 0.6084, 0.7997], ["O", 0.6164, 0.1245, 0.914], ["O", 0.5008, 0.8111, 0.9068], ["Sc", 0.6513, 0.966, 0.9332], ["O", 0.9941, 0.4984, 0.6475], ["O", 0.4956, 0.489, 0.6492], ["O", 0.5583, 0.689, 0.709], ["O", 0.5736, 0.5963, 0.9047], ["Sm", 0.8034, 0.365, 0.681], ["O", 0.8581, 0.3692, 0.7543], ["Sm", 0.3758, 0.5804, 0.928], ["O", 0.1612, 0.0331, 0.8038], ["O", 0.7902, 0.1537, 0.8018], ["O", 0.9589, 0.0595, 0.7601]]}, "structure_after_r2scan": {"lattice_angstrom": [[9.228, 5.328, 0.0], [-9.228, 5.328, 0.0], [0.0, 0.0, 44.915]], "sites_fractional": [["Si", 0.9989, 0.5014, 0.6104], ["Si", 0.1737, 0.8365, 0.6104], ["Si", 0.0077, 0.0035, 0.6109], ["Si", 0.1615, 0.3355, 0.608], ["Si", 0.3342, 0.6661, 0.6091], ["Si", 0.342, 0.1656, 0.6081], ["Si", 0.489, 0.491, 0.6095], ["Si", 0.6726, 0.8332, 0.6108], ["Si", 0.5043, 0.9991, 0.6101], ["Si", 0.6664, 0.3403, 0.6099], ["Si", 0.8412, 0.6731, 0.6087], ["Si", 0.8309, 0.1707, 0.6098], ["C", 0.1673, 0.6671, 0.5965], ["C", 0.338, 0.9986, 0.5953], ["C", 0.1719, 0.17, 0.5967], ["C", 0.3304, 0.4997, 0.5949], ["C", 0.5046, 0.8327, 0.5964], ["C", 0.501, 0.3345, 0.5946], ["C", 0.6653, 0.6629, 0.5974], ["C", 0.8377, 0.003, 0.5974], ["C", 0.6656, 0.1703, 0.5963], ["C", 0.8355, 0.5036, 0.5959], ["C", 0.0067, 0.8387, 0.5958], ["C", 0.9964, 0.3348, 0.5952], ["Si", 0.1664, 0.6666, 0.5543], ["Si", 0.3342, 0.9993, 0.5538], ["Si", 0.1674, 0.1669, 0.5542], ["Si", 0.3328, 0.4999, 0.5535], ["Si", 0.501, 0.8332, 0.5543], ["Si", 0.5004, 0.3336, 0.5534], ["Si", 0.6658, 0.6654, 0.5545], ["Si", 0.8341, 0.0005, 0.5546], ["Si", 0.6661, 0.1675, 0.5543], ["Si", 0.8338, 0.5004, 0.554], ["Si", 0.0016, 0.8346, 0.554], ["Si", 0.999, 0.3338, 0.5537], ["C", 0.1667, 0.5, 0.5402], ["C", 0.3333, 0.8333, 0.5402], ["C", 0.1667, 1.0, 0.5402], ["C", 0.3333, 0.3333, 0.5402], ["C", 0.5, 0.6667, 0.5402], ["C", 0.5, 0.1667, 0.5402], ["C", 0.6667, 0.5, 0.5402], ["C", 0.8333, 0.8333, 0.5402], ["C", 0.6667, 1.0, 0.5402], ["C", 0.8333, 0.3333, 0.5402], ["C", 0.0, 0.6667, 0.5402], ["C", 0.0, 0.1667, 0.5402], ["Si", 0.1667, 0.5, 0.498], ["Si", 0.3333, 0.8333, 0.498], ["Si", 0.1667, 1.0, 0.498], ["Si", 0.3333, 0.3333, 0.498], ["Si", 0.5, 0.6667, 0.498], ["Si", 0.5, 0.1667, 0.498], ["Si", 0.6667, 0.5, 0.498], ["Si", 0.8333, 0.8333, 0.498], ["Si", 0.6667, 1.0, 0.498], ["Si", 0.8333, 0.3333, 0.498], ["Si", 0.0, 0.6667, 0.498], ["Si", 0.0, 0.1667, 0.498], ["C", 0.1667, 0.6667, 0.484], ["C", 0.3333, 0.0, 0.484], ["C", 0.1667, 0.1667, 0.484], ["C", 0.3333, 0.5, 0.484], ["C", 0.5, 0.8333, 0.484], ["C", 0.5, 0.3333, 0.484], ["C", 0.6667, 0.6667, 0.484], ["C", 0.8333, 0.0, 0.484], ["C", 0.6667, 0.1667, 0.484], ["C", 0.8333, 0.5, 0.484], ["C", 0.0, 0.8333, 0.484], ["C", 0.0, 0.3333, 0.484], ["Si", 0.1667, 0.6667, 0.442], ["Si", 0.3333, 0.0, 0.442], ["Si", 0.1667, 0.1667, 0.442], ["Si", 0.3333, 0.5, 0.442], ["Si", 0.5, 0.8333, 0.442], ["Si", 0.5, 0.3333, 0.442], ["Si", 0.6667, 0.6667, 0.442], ["Si", 0.8333, 0.0, 0.442], ["Si", 0.6667, 0.1667, 0.442], ["Si", 0.8333, 0.5, 0.442], ["Si", 0.0, 0.8333, 0.442], ["Si", 0.0, 0.3333, 0.442], ["C", 1.0, 0.5, 0.4281], ["C", 0.1667, 0.8333, 0.4281], ["C", 0.0, 0.0, 0.4281], ["C", 0.1667, 0.3333, 0.4281], ["C", 0.3333, 0.6667, 0.4281], ["C", 0.3333, 0.1667, 0.4281], ["C", 0.5, 0.5, 0.4281], ["C", 0.6667, 0.8333, 0.4281], ["C", 0.5, 1.0, 0.4281], ["C", 0.6667, 0.3333, 0.4281], ["C", 0.8333, 0.6667, 0.4281], ["C", 0.8333, 0.1667, 0.4281], ["Si", 1.0, 0.5, 0.3859], ["Si", 0.1667, 0.8333, 0.3859], ["Si", 0.0, 0.0, 0.3859], ["Si", 0.1667, 0.3333, 0.3859], ["Si", 0.3333, 0.6667, 0.3859], ["Si", 0.3333, 0.1667, 0.3859], ["Si", 0.5, 0.5, 0.3859], ["Si", 0.6667, 0.8333, 0.3859], ["Si", 0.5, 1.0, 0.3859], ["Si", 0.6667, 0.3333, 0.3859], ["Si", 0.8333, 0.6667, 0.3859], ["Si", 0.8333, 0.1667, 0.3859], ["C", 0.1667, 0.6667, 0.3719], ["C", 0.3333, 0.0, 0.3719], ["C", 0.1667, 0.1667, 0.3719], ["C", 0.3333, 0.5, 0.3719], ["C", 0.5, 0.8333, 0.3719], ["C", 0.5, 0.3333, 0.3719], ["C", 0.6667, 0.6667, 0.3719], ["C", 0.8333, 0.0, 0.3719], ["C", 0.6667, 0.1667, 0.3719], ["C", 0.8333, 0.5, 0.3719], ["C", 0.0, 0.8333, 0.3719], ["C", 0.0, 0.3333, 0.3719], ["H", 0.1667, 0.6667, 0.348], ["H", 0.3333, 0.0, 0.348], ["H", 0.1667, 0.1667, 0.348], ["H", 0.3333, 0.5, 0.348], ["H", 0.5, 0.8333, 0.348], ["H", 0.5, 0.3333, 0.348], ["H", 0.6667, 0.6667, 0.348], ["H", 0.8333, 0.0, 0.348], ["H", 0.6667, 0.1667, 0.348], ["H", 0.8333, 0.5, 0.348], ["H", 0.0, 0.8333, 0.348], ["H", 0.0, 0.3333, 0.348], ["Si", 0.9972, 0.4999, 0.0004], ["Si", 0.1648, 0.834, 0.0003], ["Si", 0.9962, 0.995, 0.9996], ["Si", 0.1656, 0.3384, 0.0001], ["Si", 0.3264, 0.6681, 0.0003], ["Si", 0.3326, 0.1694, 0.9986], ["Si", 0.4934, 0.5006, 0.0018], ["Si", 0.6653, 0.8284, 0.0], ["Si", 0.5024, 0.9946, 0.0016], ["Si", 0.6673, 0.3263, 0.0013], ["Si", 0.8237, 0.6567, 0.0021], ["Si", 0.8308, 0.161, 0.9996], ["C", 0.1619, 0.667, 0.0147], ["C", 0.3344, 0.0018, 0.013], ["C", 0.1644, 0.1664, 0.0125], ["C", 0.3289, 0.5018, 0.0149], ["C", 0.4986, 0.8282, 0.0146], ["C", 0.4998, 0.333, 0.0133], ["C", 0.6622, 0.6639, 0.0153], ["C", 0.8318, 0.9965, 0.0138], ["C", 0.6663, 0.1618, 0.015], ["C", 0.8305, 0.495, 0.0151], ["C", 0.9953, 0.829, 0.0137], ["C", 0.9963, 0.3316, 0.0135], ["Si", 0.1656, 0.6666, 0.0562], ["Si", 0.3338, 0.0008, 0.0557], ["Si", 0.1663, 0.1666, 0.0554], ["Si", 0.3324, 0.5007, 0.0564], ["Si", 0.4999, 0.8319, 0.0562], ["Si", 0.4999, 0.3331, 0.0558], ["Si", 0.6656, 0.6665, 0.0566], ["Si", 0.833, 0.9994, 0.0558], ["Si", 0.6671, 0.1659, 0.0564], ["Si", 0.8331, 0.499, 0.0565], ["Si", 0.9989, 0.8322, 0.0559], ["Si", 0.9991, 0.3329, 0.0558], ["C", 0.1667, 0.5, 0.07], ["C", 0.3333, 0.8333, 0.07], ["C", 0.1667, 1.0, 0.07], ["C", 0.3333, 0.3333, 0.07], ["C", 0.5, 0.6667, 0.07], ["C", 0.5, 0.1667, 0.07], ["C", 0.6667, 0.5, 0.07], ["C", 0.8333, 0.8333, 0.07], ["C", 0.6667, 1.0, 0.07], ["C", 0.8333, 0.3333, 0.07], ["C", 0.0, 0.6667, 0.07], ["C", 0.0, 0.1667, 0.07], ["Si", 0.1667, 0.5, 0.1121], ["Si", 0.3333, 0.8333, 0.1121], ["Si", 0.1667, 1.0, 0.1121], ["Si", 0.3333, 0.3333, 0.1121], ["Si", 0.5, 0.6667, 0.1121], ["Si", 0.5, 0.1667, 0.1121], ["Si", 0.6667, 0.5, 0.1121], ["Si", 0.8333, 0.8333, 0.1121], ["Si", 0.6667, 1.0, 0.1121], ["Si", 0.8333, 0.3333, 0.1121], ["Si", 0.0, 0.6667, 0.1121], ["Si", 0.0, 0.1667, 0.1121], ["C", 0.1667, 0.6667, 0.1262], ["C", 0.3333, 0.0, 0.1262], ["C", 0.1667, 0.1667, 0.1262], ["C", 0.3333, 0.5, 0.1262], ["C", 0.5, 0.8333, 0.1262], ["C", 0.5, 0.3333, 0.1262], ["C", 0.6667, 0.6667, 0.1262], ["C", 0.8333, 0.0, 0.1262], ["C", 0.6667, 0.1667, 0.1262], ["C", 0.8333, 0.5, 0.1262], ["C", 0.0, 0.8333, 0.1262], ["C", 0.0, 0.3333, 0.1262], ["Si", 0.1667, 0.6667, 0.1682], ["Si", 0.3333, 0.0, 0.1682], ["Si", 0.1667, 0.1667, 0.1682], ["Si", 0.3333, 0.5, 0.1682], ["Si", 0.5, 0.8333, 0.1682], ["Si", 0.5, 0.3333, 0.1682], ["Si", 0.6667, 0.6667, 0.1682], ["Si", 0.8333, 0.0, 0.1682], ["Si", 0.6667, 0.1667, 0.1682], ["Si", 0.8333, 0.5, 0.1682], ["Si", 0.0, 0.8333, 0.1682], ["Si", 0.0, 0.3333, 0.1682], ["C", 1.0, 0.5, 0.1821], ["C", 0.1667, 0.8333, 0.1821], ["C", 0.0, 0.0, 0.1821], ["C", 0.1667, 0.3333, 0.1821], ["C", 0.3333, 0.6667, 0.1821], ["C", 0.3333, 0.1667, 0.1821], ["C", 0.5, 0.5, 0.1821], ["C", 0.6667, 0.8333, 0.1821], ["C", 0.5, 1.0, 0.1821], ["C", 0.6667, 0.3333, 0.1821], ["C", 0.8333, 0.6667, 0.1821], ["C", 0.8333, 0.1667, 0.1821], ["Si", 1.0, 0.5, 0.2242], ["Si", 0.1667, 0.8333, 0.2242], ["Si", 0.0, 0.0, 0.2242], ["Si", 0.1667, 0.3333, 0.2242], ["Si", 0.3333, 0.6667, 0.2242], ["Si", 0.3333, 0.1667, 0.2242], ["Si", 0.5, 0.5, 0.2242], ["Si", 0.6667, 0.8333, 0.2242], ["Si", 0.5, 1.0, 0.2242], ["Si", 0.6667, 0.3333, 0.2242], ["Si", 0.8333, 0.6667, 0.2242], ["Si", 0.8333, 0.1667, 0.2242], ["C", 0.1667, 0.6667, 0.2383], ["C", 0.3333, 0.0, 0.2383], ["C", 0.1667, 0.1667, 0.2383], ["C", 0.3333, 0.5, 0.2383], ["C", 0.5, 0.8333, 0.2383], ["C", 0.5, 0.3333, 0.2383], ["C", 0.6667, 0.6667, 0.2383], ["C", 0.8333, 0.0, 0.2383], ["C", 0.6667, 0.1667, 0.2383], ["C", 0.8333, 0.5, 0.2383], ["C", 0.0, 0.8333, 0.2383], ["C", 0.0, 0.3333, 0.2383], ["H", 0.1667, 0.6667, 0.2621], ["H", 0.3333, 0.0, 0.2621], ["H", 0.1667, 0.1667, 0.2621], ["H", 0.3333, 0.5, 0.2621], ["H", 0.5, 0.8333, 0.2621], ["H", 0.5, 0.3333, 0.2621], ["H", 0.6667, 0.6667, 0.2621], ["H", 0.8333, 0.0, 0.2621], ["H", 0.6667, 0.1667, 0.2621], ["H", 0.8333, 0.5, 0.2621], ["H", 0.0, 0.8333, 0.2621], ["H", 0.0, 0.3333, 0.2621], ["O", 0.5483, 0.882, 0.7641], ["Sm", 0.6451, 0.1225, 0.7476], ["Sm", 0.8506, 0.3215, 0.9308], ["O", 0.3754, 0.589, 0.8583], ["Sm", 0.1644, 0.5106, 0.678], ["Sc", 0.8583, 0.5522, 0.8733], ["O", 0.674, 0.8246, 0.9633], ["Sm", 0.7104, 0.8293, 0.741], ["O", 0.1714, 0.8461, 0.9639], ["O", 0.5862, 0.2193, 0.7095], ["O", 0.0652, 0.641, 0.8512], ["Sm", 0.2407, 0.2376, 0.6704], ["O", 0.983, 0.2396, 0.9075], ["O", 0.7902, 0.9339, 0.9039], ["O", 0.675, 0.3125, 0.965], ["O", 0.8204, 0.1776, 0.6459], ["O", 0.0998, 0.5453, 0.7845], ["O", 0.0982, 0.7954, 0.7561], ["O", 0.9049, 0.8885, 0.7108], ["O", 0.6661, 0.3641, 0.6461], ["Sm", 0.9002, 0.5647, 0.7476], ["O", 0.4784, 0.5009, 0.9657], ["O", 0.6878, 0.6074, 0.7562], ["Sm", 0.6306, 0.1751, 0.8652], ["O", 0.0969, 0.5529, 0.7232], ["O", 0.1424, 0.3356, 0.6442], ["O", 0.3335, 0.6584, 0.6455], ["Sm", 0.6182, 0.4502, 0.9382], ["O", 0.1771, 0.573, 0.9062], ["Sc", 0.1177, 0.6798, 0.9354], ["O", 0.2676, 0.3959, 0.7062], ["O", 0.1731, 0.3572, 0.9639], ["Sc", 0.5443, 0.9429, 0.8074], ["O", 0.7277, 0.6245, 0.8556], ["O", 0.7954, 0.6316, 0.9663], ["O", 0.8586, 0.6948, 0.6449], ["O", 0.838, 0.5592, 0.6991], ["O", 0.7054, 0.8442, 0.8161], ["Sm", 0.6292, 0.7885, 0.8711], ["Sm", 0.2894, 0.7394, 0.751], ["Sm", 0.0261, 0.8037, 0.6809], ["O", 0.2271, 0.8645, 0.9058], ["O", 0.3614, 0.1622, 0.6441], ["Sm", 0.3869, 0.0282, 0.9354], ["O", 0.9688, 0.2696, 0.7001], ["O", 0.8676, 0.3642, 0.8636], ["O", 0.9941, 0.9861, 0.9628], ["O", 0.9153, 0.6221, 0.9145], ["O", 0.5149, 0.9819, 0.9657], ["O", 0.6543, 0.3822, 0.8921], ["Sm", 0.6628, 0.5765, 0.6717], ["O", 0.188, 0.8466, 0.6466], ["O", 0.6875, 0.8307, 0.6477], ["Sm", 0.1272, 0.1878, 0.934], ["O", 0.3344, 0.1788, 0.9612], ["Sm", 0.9026, 0.3837, 0.8109], ["Sm", 0.076, 0.3504, 0.7449], ["O", 0.2909, 0.3484, 0.8997], ["Sm", 0.35, 0.1788, 0.8044], ["Sm", 0.87, 0.0475, 0.6782], ["O", 0.338, 0.8293, 0.7043], ["Sm", 0.9203, 0.0614, 0.8105], ["Sm", 0.4015, 0.045, 0.682], ["Sm", 0.1093, 0.3922, 0.8741], ["Sm", 0.6837, 0.6233, 0.8065], ["O", 0.4793, 0.0869, 0.7851], ["Sm", 0.0995, 0.0102, 0.7471], ["O", 0.3075, 0.6755, 0.9645], ["O", 0.3251, 0.7783, 0.8099], ["Sm", 0.4441, 0.452, 0.7401], ["O", 0.4418, 0.2014, 0.8506], ["O", 0.5318, 0.9343, 0.8531], ["O", 0.2025, 0.0437, 0.7012], ["O", 0.0259, 0.0123, 0.648], ["O", 0.5111, 0.9883, 0.6464], ["O", 0.08, 0.3153, 0.8225], ["O", 0.6781, 0.9843, 0.7084], ["Sm", 0.2893, 0.5346, 0.8099], ["O", 0.8259, 0.1497, 0.963], ["Sm", 0.8488, 0.7986, 0.9321], ["Sm", 0.5062, 0.8051, 0.678], ["O", 0.4556, 0.4357, 0.8131], ["Sm", 0.0995, 0.7627, 0.8084], ["Sm", 0.4833, 0.4213, 0.8676], ["Sm", 0.3043, 0.7692, 0.8715], ["O", 0.3391, 0.5549, 0.7612], ["O", 0.9933, 0.504, 0.9638], ["O", 0.2684, 0.2389, 0.761], ["O", 0.8646, 0.5761, 0.8007], ["O", 0.6257, 0.121, 0.9132], ["O", 0.4848, 0.8085, 0.9088], ["Sc", 0.6554, 0.9631, 0.934], ["O", 0.9915, 0.4976, 0.6473], ["O", 0.4595, 0.4656, 0.6457], ["O", 0.5608, 0.6585, 0.7061], ["O", 0.6005, 0.6163, 0.9086], ["Sm", 0.7988, 0.3349, 0.6802], ["O", 0.8474, 0.3316, 0.7588], ["Sm", 0.3807, 0.5796, 0.9298], ["O", 0.1061, 0.9902, 0.8047], ["O", 0.7471, 0.1367, 0.8137], ["O", 0.9204, 0.0653, 0.7621]]}, "definitions": "The barrier for holes is the channel's valence edge less the insulator's, and that for electrons is the insulator's conduction edge less the channel's. By our own rule, the glass's valence edge passes over one filled level for every 20 anions, which in oxides usually puts it 0.2 to 0.7 eV under the highest, and with nitrogen can put it further. Its conduction edge passes over up to as many empty levels that are spread over fewer than ten atoms.", "notes_on_the_results": {"caveats": ["Half or more of this design's stacks partly crystallised, so its mean barriers aren't those of a wholly amorphous insulator."]}, "run_times": ["r²SCAN and HSE06 on the channel's crystal in our DFT code (8 atoms): 8 s on 16 vCPUs (Intel Xeon).", "melt, quench and vibrations of the glass with PET-MAD, 6 runs (95 atoms): 915 to 1,081 s each on 4 vCPUs (AMD EPYC, Intel Xeon).", "r²SCAN relaxation of the glass in our DFT code, 6 runs (95 atoms): 139 to 504 s each on 16 vCPUs (Intel Xeon).", "levels of the glass in our DFT code, once with HSE06 and twice with dielectric-dependent PBE0, 6 runs (95 atoms): 301 to 598 s each on 16 vCPUs (AMD EPYC, Intel Xeon).", "melt and quench of the insulator on the channel with PET-MAD, 10 runs (270 atoms): 989 to 1,342 s each on 16 vCPUs (AMD EPYC).", "r²SCAN relaxation of the stack in our DFT code, 10 runs (366 atoms): 216 to 418 s each on 16 vCPUs (AMD EPYC, Intel Xeon)."]}